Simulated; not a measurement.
{"formula": "Co5RhIr4", "space_group": "P-1", "property": "relaxed structure and formation energy", "method": {"name": "r²SCAN", "program": "dft", "known_error": "On magnetic metals in our tests, it missed measured formation enthalpies by 0.08 eV per atom and volumes by 2% on average. Its competing phases and elements may have used any of our builds. Put on one zero, their energies agreed within 0.13 meV per atom in nine of ten, but about one magnetic run in fifty ended in another state."}, "notes": ["A learned potential took the relaxation's first steps, and DFT finished it. No distortion of lower symmetry was looked for, except any that an order of spins or orbitals brings, so the crystal may be unstable against one.", "The values with spin–orbit coupling rest on a further run, with no atom moved and the spins started along c. All the others leave it out.", "The hull is built from a list of measured and predicted phases of these elements, in the same method. Most of those were relaxed by a learned potential and then loosely by DFT, which in a few left the potential's cell as it was.", "In our tests the cohesive energies of 22 transition metals missed by 0.4 eV per atom on average, and a compound carries its elements' errors in proportion.", "The states at the Fermi level are averaged over about 0.1 eV.", "A label such as Co1 counts that element's sites, in the structure's order.", "The formation energy is relative to ferromagnetic fcc Co (lower in r²SCAN than its usual form), fcc Rh and fcc Ir.", "Our list of phases has no other structure of this formula, so none was compared.", "r²SCAN puts the magnetic metals Cr, Fe and Co too low in energy beside many of their compounds, so one that has been made can seem unstable, most of all where that element is among its competing phases. In our tests, the formation energies of CoSb, Co₂P, Zr₂Co, HfCo₂, FeGe, FeSi and Cr₃Si lay about 0.1 to 0.2 eV per atom above measured ones, but those of Pt's alloys with Cr or Fe (CrPt₃, FePt, FePt₃ and Fe₃Pt) lay about as far below.", "r²SCAN can give a metal moments that are too large, or that the real one lacks, and can choose the wrong order."], "caution": "Some of these results are doubtful; see the notes after them.", "values": {"formation_energy_eV_per_atom": 0.064, "energy_above_hull_meV_per_atom": 73, "cohesive_energy_eV_per_atom": 5.69, "band_gap_eV": 0.0, "states_at_fermi_level_per_eV_per_atom": 0.76, "unenhanced_sommerfeld_coefficient_mJ_per_K2_per_mol_of_atoms": 1.79, "density_g_per_cm3": 15.33, "volume_Å3_per_atom": 12.64, "magnetic_order": "antiferromagnetic", "kind_of_order_is_decided_in_this_method": true, "net_moment_μB_per_formula_unit": 0.0, "formation_energy_with_spin_orbit_eV_per_atom": 0.058, "band_gap_with_spin_orbit_eV": 0.0, "states_at_fermi_level_with_spin_orbit_per_eV_per_atom": 0.81, "dimensions_of_bonding": 3, "is_polar": false, "nearest_neighbours_Å": {"Co–Ir": 2.57, "Co–Rh": 2.58}, "neighbours": {"Co1": "6 Ir (2 at 2.57 and 4 at 2.59 Å), 2 Rh at 2.58 Å and 4 Co (2 at 2.69 and 2 at 2.70 Å) [cuboctahedron]", "Co2": "7 Ir (1 at 2.57, 3 at 2.58 and 3 at 2.59 Å), 1 Rh at 2.59 Å and 4 Co (2 at 2.67 and 2 at 2.70 Å) [cuboctahedron]", "Co3": "6 Ir (5 at 2.58 and 1 at 2.59 Å), 2 Rh at 2.59 Å and 4 Co at 2.67 to 2.72 Å [cuboctahedron]", "Rh": "8 Co (2 at 2.58 and 6 at 2.59 Å) and 4 Ir at 2.69 Å [cuboctahedron]", "Ir1": "8 Co (1 at 2.57, 6 at 2.58 and 1 at 2.59 Å), 3 Ir at 2.69 Å and 1 Rh at 2.69 Å [cuboctahedron]", "Ir2": "8 Co (1 at 2.57, 2 at 2.58 and 5 at 2.59 Å), 3 Ir (1 at 2.68 and 2 at 2.69 Å) and 1 Rh at 2.69 Å [cuboctahedron]"}, "lowest_mixture_of_other_formulas": [{"formula": "Co", "share_of_atoms": 0.5}, {"formula": "RhIr8", "space_group": "I4/mmm", "share_of_atoms": 0.3, "formation_energy_eV_per_atom": -0.012, "structure_is_from": "Alexandria"}, {"formula": "RhIr2", "space_group": "Immm", "share_of_atoms": 0.2, "formation_energy_eV_per_atom": -0.027, "structure_is_from": "Alexandria"}], "energy_above_that_mixture_meV_per_atom": 73}, "structure": {"cell": {"a": 4.412, "b": 5.166, "c": 6.011, "alpha": 76.55, "beta": 74.17, "gamma": 77.29}, "sites": [["Co", "1a", 0, 0, 0], ["Co", "2i", 0.199, 0.8007, 0.5981], ["Co", "2i", 0.3987, 0.6017, 0.2018], ["Rh", "1c", 0, 0.5, 0], ["Ir", "2i", 0.2, 0.3, 0.5994], ["Ir", "2i", 0.4025, 0.1013, 0.1988]], "relaxed_in": "r²SCAN", "before_relaxation": {"source": "a calculated one from the Alexandria database", "space_group": "P-1", "cell": {"a": 4.47, "b": 5.193, "c": 5.927, "alpha": 76.8, "beta": 74.59, "gamma": 75.26}, "sites": [["Co", "1a", 0, 0, 0], ["Co", "2i", 0.1993, 0.8007, 0.5982], ["Co", "2i", 0.3986, 0.6015, 0.2017], ["Rh", "1c", 0, 0.5, 0], ["Ir", "2i", 0.2006, 0.3, 0.5986], ["Ir", "2i", 0.4029, 0.1, 0.1993]]}}, "notes_on_the_results": {"notes": ["Against the structure on which the magnetic orders were first compared, the lowest one's relaxation strains the crystal by up to 3.3%."]}, "run_times": {"relaxation_and_ground_state": ["The learned potential PET-OMat, first guess at the structure, which DFT may not use (10 atoms): 12 s on 4 vCPUs (AMD EPYC).", "r²SCAN single point, 2 runs (10 atoms): 30 s (240 k-points, light settings) and 44 s (80 k-points, spin-polarised) on 4 vCPUs (Intel Xeon).", "r²SCAN single point, 53 runs (spin-polarised): from 11 s (10 atoms, 240 k-points, light settings) to 2.3 min (20 atoms, 384 k-points) on 16 vCPUs, summing to 31 min.", "r²SCAN relaxation, 5 runs (spin-polarised): from 91 s (10 atoms, 336 k-points, 6 steps) to 2.3 min (10 atoms, 768 k-points, 4 steps) on 16 vCPUs (Intel Xeon), summing to 9.8 min.", "r²SCAN single point with band energies, 2 runs (20 atoms, 384 k-points, bands at 233 k-points, spin-polarised): 3.7 to 5.5 min each on 16 vCPUs (Intel Xeon).", "r²SCAN single point with density of states (20 atoms, 100 k-points, 800-point k-mesh for the density of states, spin-polarised): 99 s on 16 vCPUs (Intel Xeon).", "r²SCAN+SOC single point with density of states (20 atoms, 100 k-points, 800-point k-mesh for the density of states): 11 min on 16 vCPUs (Intel Xeon).", "Together these used 17 vCPU-hours."]}}